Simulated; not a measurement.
{"formula": "Ag2BeSnS4", "space_group": "I-4", "property": "point defect", "of": {"defect": "Al on Be's site"}, "method": {"name": "DD-RSH-CAM supercell at one k-point, with the atoms held where r²SCAN left them after a search in PBEsol, and corrected for its size", "program": "VASP 6.6.1, with our DFT code for the band gap and the permittivities, and pydefect 0.10.1 for the correction", "known_error": "Seventeen donors' levels were 0.19 eV from measured ones on average, but the six deeper than 0.1 eV were 0.4 off and the worst 1.7."}, "notes": ["Charges from +1 to −3 were calculated, in a supercell of 48 atoms whose images lie 10.4 Å apart. There, at one mean-value k-point, away from Γ, VASP relaxed 18 defect structures with PBEsol, and then, with r²SCAN, the best at each charge that the defect held. A relaxation stops, often at its first step in the second functional, once it is predicted to gain under 4 meV more in the first or 8 meV in the second, and that gain is counted. One that runs out of steps may have up to 50 meV left. The size correction (after Kumagai and Oba) uses a static permittivity of 9.5 to 9.7 by axis.", "Only the nearest neighbours are listed, so longer bonds may be left out.", "A shallow level's depth isn't the hybrid's own, since the model takes its mass and permittivity from the study in r²SCAN.", "The remaining notes are on the crystal's structure and ground state.", "r²SCAN puts Cu's and Ag's filled d levels too high, so such a compound's gap is typically 0.6 to 1.1 eV too narrow, and can close."], "structure": {"cell": {"a": 5.734, "c": 10.32}, "sites": [["Ag", "2a", 0, 0, 0], ["Ag", "2c", 0, 0.5, 0.25], ["Be", "2b", 0, 0, 0.5], ["Sn", "2d", 0, 0.5, 0.75], ["S", "8g", 0.2079, 0.2273, 0.6133]], "relaxed_in": "r²SCAN", "starting_structure": "a calculated one from the Alexandria database"}, "values": {"host_band_gap_eV": 2.52, "stable_charges": [1, 0], "further_charges_may_be_stable": true, "transition_levels": [{"charges": "+1/0", "above_valence_band_eV": 2.49, "below_conduction_band_eV": 0.03, "kind": "shallow donor"}]}, "ground_state": {"method": "r²SCAN", "program": "our DFT code", "energy_above_hull_meV_per_atom": 2, "magnetic_order": "none"}, "notes_on_the_results": {"notes": ["VASP then ran DD-RSH-CAM on five of the defect's structures and on the perfect cell, with the atoms held. Those are the states that were stable in r²SCAN or might become so, and the hybrid hasn't tested any other charge. The valence-band top is the perfect cell's highest level, moved by r²SCAN's step from its k-point to the true top, and the gap of 2.5 eV is DD-RSH-CAM's by our DFT code. These values leave out spin–orbit coupling, which hardly changes the ground state's gap. DD-RSH-CAM's share of exact exchange falls from 100% at short range to 15% at long range, which is the inverse of the crystal's electronic permittivity, and is half way between at 0.4 Å.", "As the Fermi level rises through the gap, the defect's charge goes from +1 to 0. (+1/0) is shallow: no deeper state of its electron was found, and a hydrogen-like model with a calculated band mass of 0.23 free-electron masses binds it by roughly 0.034 eV. No negative state was found to be stable in the gap (but no starting structure put a second electron into the first one's distortion).", "Counting from the valence-band top, the study from r²SCAN's energies, in HSE06's gap of 2.1 eV, has (+1/0) at 1.84 eV. That puts (+1/0) 0.24 eV below HSE06's conduction-band bottom. That study's energy at a charge of 0 isn't plain r²SCAN's, whose self-interaction tends to spread a carrier. The trapped electron's energy is taken from its orbital, as calculated in the same structure without that carrier. Not all of that study's levels are settled.", "At a charge of +1, it has 4 S at 2.24 Å, where Be had 4 S at 2.12 Å."]}, "run_times": {"this_property": ["Our DFT code, r²SCAN DFPT permittivity and Born charges with their ground state (8 atoms, 128 k-points, further k-points of its own for the field's response): 26 s on 16 vCPUs (AMD EPYC).", "Our DFT code, RPA@r²SCAN dielectric matrix at one q-point with its ground state (8 atoms, 4 k-points, 708 empty bands, 150 eV screening cutoff): 12 s on 16 vCPUs (AMD EPYC).", "Our DFT code, DD-RSH-CAM single point (8 atoms, 5×5×5 k-mesh): 62 s on 16 vCPUs (AMD EPYC).", "Our DFT code, DD-RSH-CAM's screened stand-in single point with band energies (8 atoms, 5×5×5 k-mesh, bands at 3 k-points): 88 s on 16 vCPUs (AMD EPYC).", "Our DFT code, r²SCAN single point (8 atoms, 4×4×4 k-mesh): 7 s on 4 vCPUs (AMD EPYC).", "Our DFT code, HSE06 single point with band energies (8 atoms, 5×5×5 k-mesh, bands at 3 k-points): 65 s on 16 vCPUs (AMD EPYC).", "Our DFT code, r²SCAN single point with band energies (8 atoms, 5×5×5 k-mesh, bands at 4 k-points): 8 s on 4 vCPUs (AMD EPYC).", "Our DFT code, r²SCAN DFPT Γ-point phonons, permittivity and Born charges with their ground state (8 atoms, 128 k-points, further k-points of its own for the field's response): 47 s on 16 vCPUs (AMD EPYC).", "pydefect, finite-size charge corrections, 28 runs: 1 to 3 s each on 4 vCPUs (AMD EPYC), summing to 56 s.", "Its runs, timed or not, include those on the perfect crystal, and the semilocal search for the defect's structures."]}}